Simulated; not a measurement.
{"formula": "ZrNiAl5", "space_group": "P4/mmm", "property": "Bader charges", "method": {"name": "r²SCAN, with Bader's analysis of the density", "program": "our DFT code", "known_error": "In our tests on over 100 crystals, our DFT code's and VASP's mean charges of an element differed by 0.01 e in the median, and by about 0.3 e at most, in perchlorates, where our DFT code's match a calculation with all the electrons."}, "notes": ["Sites are numbered by element in the order of the structure's list, and are given only where an element's atoms differ by 0.05 e or more.", "A Bader charge is not an oxidation state: in a salt it's usually smaller, and in an alloy it also counts how the atoms share the space.", "Our own script averages the atoms' charges, and gives any maximum of the density on a bond between two like atoms of a non-metal or metalloid to those atoms.", "Electrons between the atoms, as in an electride, count as an atom's unless the density has a maximum there."], "values": {"mean_charges_e": {"Zr": 0.92, "Ni": -3.67, "Al": 0.55}, "charges_of_unlike_sites_e": {"Al1": -0.28, "Al2": 0.76}, "mean_basin_volumes_Å3": {"Zr": 16.0, "Ni": 28.5, "Al": 13.6}}, "structure": {"cell": {"a": 4.108, "c": 6.677}, "sites": [["Zr", "1a", 0, 0, 0], ["Ni", "1b", 0, 0, 0.5], ["Al", "1c", 0.5, 0.5, 0], ["Al", "4i", 0, 0.5, 0.3036]], "relaxed_in": "r²SCAN", "starting_structure": "a calculated one from the Alexandria database"}, "ground_state": {"method": "r²SCAN", "program": "our DFT code", "energy_above_hull_meV_per_atom": 21, "magnetic_order": "none"}, "run_times": {"this_property": ["Our DFT code, r²SCAN single point with Bader charges (7 atoms, 720 k-points): 32 s on 4 vCPUs (AMD EPYC)."]}}